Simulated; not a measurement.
{"material": "amorphous Ge₃₀Se₇₀", "family": "selector and phase-change alloys", "design": {"base": "Se", "second": "Ge", "second_percent": 30, "third": null, "third_percent": 0, "fourth": null, "fourth_percent": 0}, "nominal_atomic_percent": {"Ge": 30.0, "Se": 70.0}, "method": "One cell of this glass, which learned potentials quenched from the melt and DFT then relaxed. One cell's values scatter about the glass's. The melts were cooled under a load, which was chosen to bring six trial glasses near their measured densities. So fast a quench leaves more disorder than a real glass has, and the composition may really crystallise or unmix. VASP then calculated the cells in r²SCAN+rVV10 at one k-point, without spin. A learned potential proposes how the ions follow a strain or a field, and directions in which it slides are pinned. That can leave one cell's modulus a fifth too high. The moduli are Voigt's averages, an upper bound. Neighbours are counted within 0.4 Å of the sum of their covalent radii but not across four-membered rings, and their means are over the atoms. The mean bond length averages each kind of bond's median. The formation energy is from the elements' crystals and molecules, with no correction. The electrons' responses are plain r²SCAN's. The spectrum is of independent electrons on a finer mesh, with the empty bands raised by HSE06's shift. Tauc's line is fitted where α is 100,000 to 400,000 per cm. The index is at 1550 nm, from that spectrum alone. The index leaves out the defects' absorption, below the Tauc gap or under 0.25 eV in r²SCAN. A nearly gapless cell's index can be a fifth from the others'.", "check_against_measurements": {"summary": "Against measurements on chalcogenide films and glasses, this method's mean error, and its root-mean-square error in a change, were: density 3% low and 4% (32 cases, and 1 with no value); Young's modulus 14% low and 20% (32 cases); index 7% high and 11% (18 cases); dielectric constant κ 4% high and 24% (8 cases, and 2 with no value); Tauc gap 22% low and 29% (27 cases). Over amorphous materials of all sorts, they were 1% high and 2% for 50 bond lengths, and 1% high and 13% for 53 coordination numbers. Between like materials the Tauc gap did no better than predicting no change. There were too few cases to judge dielectric constant κ. No formation energy or thermal conductivity was compared.", "properties": {"density": {"bar": "met", "least_change_taken_as_resolved": "10%"}, "Young's modulus": {"bar": "missed, with an error in a change of 20%, against a bar of 13% and 44% for predicting no change", "least_change_taken_as_resolved": "22%"}, "refractive index": {"bar": "missed, with an error in a change of 11%, against a bar of 3.5% and 22% for predicting no change", "least_change_taken_as_resolved": "13%"}, "mean bond length": {"bar": "missed, with an error in a change of 2.7% among films, against a bar of 2% and 22% for predicting no change", "least_change_taken_as_resolved": "4%"}, "mean coordination number": {"bar": "missed, with an error in a change of 13% (15% among films), against a bar of 10% and 69% for predicting no change", "least_change_taken_as_resolved": "17%"}}, "failed": {"Tauc gap, between like materials": "an error in a change of 29%, against a bar of 9% and 24% for predicting no change"}}, "atoms_in_the_cell": {"Ge": 30, "Se": 70}, "density_g_per_cm3": 4.073, "youngs_modulus_gpa": 13.871, "mean_coordination": 2.6, "mean_bond_length_angstrom": 2.377, "formation_energy_ev_per_atom": -0.184, "bulk_modulus_gpa": 9.784, "shear_modulus_gpa": 5.488, "failures": [], "structure_from_the_learned_potential": {"cubic_cell_side_angstrom": 14.589, "positions_angstrom": {"Ge": [[10.496, 3.088, 12.97], [1.896, 5.022, 12.705], [4.757, 7.512, 1.619], [3.282, 8.831, 13.245], [9.716, 9.183, 13.638], [9.496, 2.753, 9.579], [14.083, 1.049, 8.672], [5.8, 8.292, 7.086], [6.576, 4.431, 2.186], [13.126, 7.656, 4.398], [14.532, 7.354, 11.989], [4.312, 11.389, 7.757], [10.105, 11.014, 9.096], [12.371, 2.676, 0.629], [0.347, 13.082, 2.696], [12.045, 8.483, 10.71], [7.506, 2.096, 14.536], [11.895, 0.19, 3.604], [2.863, 4.107, 1.456], [10.477, 8.574, 2.333], [8.211, 11.517, 11.454], [1.815, 1.404, 11.522], [10.751, 14.41, 7.869], [1.824, 13.297, 14.03], [3.046, 0.04, 8.433], [0.083, 2.352, 3.533], [6.265, 4.031, 8.061], [0.518, 5.661, 5.674], [3.674, 5.396, 7.384], [2.885, 10.746, 1.665]], "Se": [[0.024, 5.95, 13.888], [10.371, 10.917, 1.911], [12.751, 5.6, 5.561], [7.241, 2.176, 9.12], [2.341, 7.277, 11.492], [1.286, 3.673, 10.856], [9.783, 12.357, 7.189], [5.502, 0.91, 13.975], [1.602, 9.318, 0.238], [4.559, 9.295, 8.871], [12.628, 7.594, 2.084], [12.975, 3.194, 9.082], [8.137, 1.415, 2.165], [1.526, 11.182, 3.561], [6.61, 6.686, 2.872], [9.075, 7.617, 0.698], [13.293, 6.516, 10.186], [6.555, 10.027, 5.662], [9.789, 8.234, 4.579], [3.881, 0.803, 10.528], [1.839, 1.11, 13.866], [6.098, 12.92, 8.171], [14.18, 3.736, 1.674], [7.859, 7.315, 7.91], [4.94, 5.516, 9.389], [9.911, 1.298, 6.174], [4.398, 10.94, 5.428], [10.022, 7.831, 11.727], [11.463, 10.583, 14.458], [2.25, 12.368, 8.399], [3.619, 12.859, 0.905], [1.376, 5.568, 7.895], [1.654, 3.841, 4.576], [7.885, 10.247, 9.476], [10.561, 11.96, 11.224], [1.577, 0.535, 3.035], [4.537, 3.311, 6.601], [7.108, 4.422, 14.428], [4.917, 9.775, 2.366], [11.731, 9.396, 5.23], [0.017, 0.055, 10.77], [13.011, 13.821, 7.626], [1.491, 1.563, 7.486], [9.726, 14.257, 4.482], [4.949, 0.033, 7.009], [9.725, 4.459, 11.224], [5.224, 7.64, 13.848], [10.973, 3.594, 7.881], [0.845, 7.868, 4.804], [6.715, 13.33, 11.402], [10.232, 0.539, 10.083], [8.417, 3.446, 3.308], [9.113, 1.178, 13.069], [2.041, 12.098, 11.945], [11.748, 9.403, 8.575], [7.911, 5.263, 6.799], [3.813, 4.271, 13.715], [11.898, 0.442, 1.274], [4.003, 10.85, 12.208], [4.759, 3.048, 2.581], [14.375, 12.636, 0.429], [12.722, 2.29, 12.902], [12.736, 2.024, 4.849], [2.795, 6.456, 2.221], [7.678, 10.386, 13.431], [6.636, 13.485, 13.805], [10.565, 4.208, 0.456], [13.638, 9.528, 12.165], [13.042, 12.757, 4.029], [4.384, 6.96, 5.752]]}}, "structure_relaxed_by_dft": {"cubic_cell_side_angstrom": 14.647, "positions_angstrom": {"Ge": [[10.564, 3.151, 12.935], [1.893, 5.03, 12.788], [4.693, 7.509, 1.66], [3.261, 8.815, 13.341], [9.802, 9.199, 13.732], [9.572, 2.716, 9.512], [14.181, 1.036, 8.753], [5.767, 8.354, 7.194], [6.638, 4.471, 2.153], [13.126, 7.694, 4.458], [14.581, 7.391, 12.021], [4.365, 11.501, 7.806], [10.151, 10.995, 9.098], [12.418, 2.793, 0.592], [0.336, 13.176, 2.639], [12.026, 8.436, 10.746], [7.604, 2.177, 14.56], [11.93, 0.214, 3.543], [2.859, 4.02, 1.546], [10.463, 8.634, 2.385], [8.289, 11.571, 11.521], [1.857, 1.439, 11.603], [10.782, 14.426, 7.851], [1.845, 13.348, 14.059], [3.117, 0.09, 8.54], [14.646, 2.387, 3.517], [6.284, 4.059, 8.053], [0.47, 5.679, 5.712], [3.653, 5.4, 7.436], [2.861, 10.779, 1.653]], "Se": [[0.035, 6.022, 13.947], [10.527, 10.961, 1.885], [12.756, 5.661, 5.672], [7.315, 2.167, 9.008], [2.335, 7.303, 11.535], [1.288, 3.693, 10.915], [9.956, 12.301, 7.142], [5.618, 0.927, 14.132], [1.563, 9.33, 0.256], [4.536, 9.415, 8.953], [12.583, 7.572, 2.155], [13.051, 3.162, 9.154], [8.35, 1.543, 2.114], [1.5, 11.287, 3.535], [6.559, 6.707, 2.905], [9.043, 7.691, 0.754], [13.31, 6.473, 10.269], [6.532, 10.031, 5.699], [9.765, 8.359, 4.648], [3.939, 0.832, 10.655], [1.887, 1.111, 13.947], [6.167, 13.017, 8.229], [14.163, 3.873, 1.73], [7.796, 7.355, 8.069], [4.923, 5.471, 9.447], [9.799, 1.16, 6.123], [4.417, 11.037, 5.477], [10.085, 7.741, 11.896], [11.643, 10.496, 14.525], [2.303, 12.487, 8.466], [3.617, 12.897, 0.886], [1.352, 5.594, 7.932], [1.555, 3.775, 4.716], [7.913, 10.313, 9.536], [10.67, 11.936, 11.215], [1.523, 0.604, 2.952], [4.533, 3.332, 6.603], [7.154, 4.496, 14.44], [4.865, 9.783, 2.393], [11.737, 9.458, 5.303], [0.078, 0.048, 10.852], [13.083, 13.933, 7.625], [1.542, 1.617, 7.617], [9.77, 14.239, 4.397], [5.019, 0.104, 7.111], [9.843, 4.459, 11.107], [5.188, 7.602, 13.944], [11.137, 3.451, 7.82], [0.811, 7.87, 4.803], [6.743, 13.348, 11.485], [10.203, 0.48, 10.074], [8.545, 3.576, 3.273], [9.163, 1.248, 13.019], [2.129, 12.137, 11.985], [11.684, 9.261, 8.576], [7.893, 5.379, 6.827], [3.762, 4.212, 13.797], [12.051, 0.523, 1.214], [4.041, 10.851, 12.359], [4.869, 3.025, 2.542], [14.434, 12.678, 0.379], [12.804, 2.368, 12.922], [12.7, 2.045, 4.833], [2.756, 6.411, 2.245], [7.808, 10.478, 13.536], [6.758, 13.557, 13.905], [10.628, 4.323, 0.346], [13.647, 9.561, 12.118], [13.089, 12.844, 3.968], [4.391, 6.992, 5.841]]}}, "run_times": ["melt and quench on a learned NEP in LAMMPS, and an anneal on PET-MAD-S 1.6, 6 runs (100 atoms): 702 to 845 s each on 4 vCPUs (AMD EPYC, Intel Xeon).", "r²SCAN+rVV10 relaxation in VASP, 6 runs (100 atoms): 324 to 1,566 s each on 16 vCPUs (AMD EPYC, Intel Xeon).", "r²SCAN response to a field in VASP, 4 runs (100 atoms): 1,149 to 2,587 s each on 16 vCPUs (AMD EPYC, Intel Xeon).", "r²SCAN+rVV10 force constants in VASP, 4 runs (100 atoms): 496 to 670 s each on 16 vCPUs (AMD EPYC).", "r²SCAN+rVV10 elastic constants in VASP, 6 runs (100 atoms): 757 to 1,183 s each on 16 vCPUs (AMD EPYC, Intel Xeon).", "HSE06 levels in VASP, 4 runs (100 atoms): 161 to 279 s each on 16 vCPUs (AMD EPYC, Intel Xeon).", "r²SCAN optical spectrum in VASP, 4 runs (100 atoms): 405 to 673 s each on 16 vCPUs (AMD EPYC, Intel Xeon)."]}